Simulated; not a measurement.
{"formula": "Li3Au", "space_group": "Fm-3m", "property": "relaxed structure and formation energy", "method": {"name": "r²SCAN", "program": "dft", "known_error": "On alloys and other crystals with few anions or none in our tests, it missed measured formation enthalpies by 0.05 eV per atom and volumes by 1.5% on average. Its competing phases and elements may have used one too. Put on one zero, their energies agreed within 0.13 meV per atom in nine of ten, but about one magnetic run in fifty ended in another state."}, "notes": ["A learned potential took the relaxation's first steps, and DFT finished it. No distortion of lower symmetry was looked for, except any that an order of spins or orbitals brings, so the crystal may be unstable against one.", "The values with spin–orbit coupling rest on a further run, with no atom moved. All the others leave it out.", "The hull is built from a list of measured and predicted phases of these elements, in the same method. Most of those were relaxed by a learned potential and then loosely by DFT, which in a few left the potential's cell as it was.", "In our tests the cohesive energies of 22 transition metals missed by 0.4 eV per atom on average, and a compound carries its elements' errors in proportion.", "The states at the Fermi level are averaged over about 0.1 eV.", "A label such as Li1 counts that element's sites, in the structure's order.", "The formation energy is relative to bcc Li and fcc Au."], "structure": {"cell": {"a": 6.257}, "sites": [["Li", "4a", 0, 0, 0], ["Li", "8c", 0.25, 0.25, 0.25], ["Au", "4b", 0.5, 0.5, 0.5]], "relaxed_in": "r²SCAN", "before_relaxation": {"source": "a measured one from the Crystallography Open Database", "space_group": "Fm-3m", "cell": {"a": 6.302}, "sites": [["Li", "4a", 0, 0, 0], ["Li", "8c", 0.25, 0.25, 0.25], ["Au", "4b", 0.5, 0.5, 0.5]]}}, "values": {"formation_energy_eV_per_atom": -0.389, "energy_above_hull_meV_per_atom": 0, "cohesive_energy_eV_per_atom": 2.43, "band_gap_eV": 0.0, "states_at_fermi_level_per_eV_per_atom": 0.3, "unenhanced_sommerfeld_coefficient_mJ_per_K2_per_mol_of_atoms": 0.71, "density_g_per_cm3": 5.91, "volume_Å3_per_atom": 15.31, "magnetic_order": "none", "formation_energy_with_spin_orbit_eV_per_atom": -0.397, "band_gap_with_spin_orbit_eV": 0.0, "states_at_fermi_level_with_spin_orbit_per_eV_per_atom": 0.31, "dimensions_of_bonding": 3, "is_polar": false, "nearest_neighbours_Å": {"Li–Au": 2.71, "Li–Li": 2.71}, "neighbours": {"Li1": "8 Li at 2.71 Å and 6 Au at 3.13 Å", "Li2": "4 Au at 2.71 Å and 10 Li (4 at 2.71 and 6 at 3.13 Å)", "Au": "14 Li (8 at 2.71 and 6 at 3.13 Å)"}, "lowest_mixture_of_other_formulas": [{"formula": "Li8Au3", "space_group": "C2/m", "share_of_atoms": 0.635, "formation_energy_eV_per_atom": -0.406, "structure_is_from": "Alexandria"}, {"formula": "Li15Au4", "space_group": "I-43d", "share_of_atoms": 0.365, "formation_energy_eV_per_atom": -0.34, "structure_is_from": "the Materials Project"}], "energy_above_that_mixture_meV_per_atom": -7}, "measured": ["Measured at an unlisted temperature: a = 6.302 Å (Kienast et al., Zeitschrift für anorganische und allgemeine Chemie, 1961; COD 1510223). The relaxed volume is 2.1% smaller.", "Measured: volume 15.64 Å³/atom (diffraction)."], "notes_on_the_results": {"notes": ["Another structure of this formula, one from Alexandria in space group Pmmn, lies 4 meV per atom below the crystal, which counts as a tie, and has nearly the same volume.", "The relaxed crystal is itself among the listed phases, one from the Materials Project, and the Materials Project or the COD lists a sample in its space group.", "No moments survive from a start with parallel spins."]}, "run_times": {"relaxation_and_ground_state": ["r²SCAN single point, 3 runs (4 atoms): from 3 s (8×8×8 k-mesh, light settings) to 4 s (8×8×8 k-mesh, spin-polarised, light settings) on 4 vCPUs (AMD EPYC), summing to 11 s.", "r²SCAN relaxation, 2 runs (4 atoms): 6 s (9×9×9 k-mesh, 4 steps) and 10 s (15×15×15 k-mesh, 6 steps) on 4 vCPUs (AMD EPYC).", "r²SCAN single point with band energies (4 atoms, 9×9×9 k-mesh, bands at 132 k-points): 5 s on 4 vCPUs (AMD EPYC).", "r²SCAN single point with density of states (4 atoms, 13×13×13 k-mesh): 4 s on 4 vCPUs (AMD EPYC).", "r²SCAN+SOC single point with density of states (4 atoms, 13×13×13 k-mesh): 5 s on 16 vCPUs (AMD EPYC).", "Together these used 3.7 vCPU-minutes."]}}